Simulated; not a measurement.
{"formula": "Ba2YIrO6", "space_group": "Fm-3m", "property": "relaxed structure and formation energy", "method": {"name": "r²SCAN", "program": "our DFT code", "known_error": "On oxides and halides in our tests, it missed measured formation enthalpies by 0.07 eV per atom and volumes by 1% on average. Its competing phases and elements may have used any of our builds. Put on one zero, their energies agreed within 0.13 meV per atom in nine of ten, but about one magnetic run in fifty ended in another state."}, "notes": ["A learned potential took the relaxation's first steps, and DFT finished it. No distortion of lower symmetry was looked for, except any that an order of spins or orbitals brings, so the crystal may be unstable against one.", "The values with spin–orbit coupling rest on a further run, with no atom moved and the spins started along c. All the others leave it out. In our tests on six compounds, our DFT code and VASP differed by 0.01 eV per atom on average in the coupling's effect on the formation energy.", "The hull is built from a list of measured and predicted phases of these elements, in the same method. Most of those were relaxed by a learned potential and then loosely by DFT, which in a few left the potential's cell as it was.", "In our tests the cohesive energies of 22 transition metals missed by 0.4 eV per atom on average, and a compound carries its elements' errors in proportion.", "The states at the Fermi level are averaged over about 0.1 eV.", "The formation energy is relative to bcc Ba, hcp Y (ferromagnetic in r²SCAN, unlike the real metal; the moments lower that metal by about 40 meV per Y atom), fcc Ir and O₂ molecules.", "Our list of phases has no other structure of this formula, so none was compared.", "Without a U, r²SCAN can turn an insulating oxide or halide with moments into a metal.", "The magnetic orders were compared without spin–orbit coupling, which is strong on Ir, and can change which is lowest.", "r²SCAN can give a metal moments that are too large, or that the real one lacks, and can choose the wrong order."], "caution": "Some of these results are doubtful; see the notes after them.", "structure": {"cell": {"a": 8.356}, "sites": [["Ba", "8c", 0.25, 0.25, 0.25], ["Y", "4a", 0, 0, 0], ["Ir", "4b", 0.5, 0.5, 0.5], ["O", "24e", 0.2649, 0, 0]], "relaxed_in": "r²SCAN", "before_relaxation": {"source": "a calculated one from the Materials Project", "space_group": "Fm-3m", "cell": {"a": 8.452}, "sites": [["Ba", "8c", 0.25, 0.25, 0.25], ["Y", "4a", 0, 0, 0], ["Ir", "4b", 0.5, 0.5, 0.5], ["O", "24e", 0.2645, 0, 0]]}}, "values": {"formation_energy_eV_per_atom": -2.629, "energy_above_hull_meV_per_atom": 0, "cohesive_energy_eV_per_atom": 5.87, "band_gap_eV": 0.0, "states_at_fermi_level_per_eV_per_atom": 0.3, "unenhanced_sommerfeld_coefficient_mJ_per_K2_per_mol_of_atoms": 0.71, "density_g_per_cm3": 7.42, "volume_Å3_per_atom": 14.59, "magnetic_order": "ferromagnetic", "kind_of_order_is_decided_in_this_method": true, "net_moment_μB_per_formula_unit": 2.0, "formation_energy_with_spin_orbit_eV_per_atom": -2.644, "band_gap_with_spin_orbit_eV": 0.0, "states_at_fermi_level_with_spin_orbit_per_eV_per_atom": 0.26, "dimensions_of_bonding": 3, "is_polar": false, "nearest_neighbours_Å": {"Ir–O": 1.96, "Y–O": 2.21, "Ba–O": 2.96}, "neighbours": {"Ba": "12 O at 2.96 Å [BaO₁₂ cuboctahedron]", "Y": "6 O at 2.21 Å [YO₆ octahedron]", "Ir": "6 O at 1.96 Å [IrO₆ octahedron]", "O": "1 Ir at 1.96 Å, 1 Y at 2.21 Å and 4 Ba at 2.96 Å"}, "shortest_distances_of_other_pairs_Å": {"Ba–Y": 3.62, "Ba–Ir": 3.62}, "lowest_mixture_of_other_formulas": [{"formula": "Ba3YIr2O9", "space_group": "P6_3/mmc", "share_of_atoms": 0.562, "formation_energy_eV_per_atom": -2.37, "structure_is_from": "the Materials Project"}, {"formula": "Ba11Ir4O24", "space_group": "I4_1/a", "share_of_atoms": 0.244, "formation_energy_eV_per_atom": -2.172, "structure_is_by_analogy": true}, {"formula": "BaY2O4", "space_group": "Pnma", "share_of_atoms": 0.131, "formation_energy_eV_per_atom": -3.585, "structure_is_from": "the Materials Project"}, {"formula": "Y2O3", "space_group": "Ia-3", "share_of_atoms": 0.062, "formation_energy_eV_per_atom": -3.871, "structure_is_from": "the Materials Project"}], "energy_above_that_mixture_meV_per_atom": -54}, "measured": ["Measurements find no magnetic order, down to 0.3 K, by muon spin rotation, on crushed single crystals (Hammerath et al., arXiv:1707.06027, 2017)."], "notes_on_the_results": {"notes": ["Through its 12 O, Ba shares faces with 6 Ba, 4 Y and 4 Ir, and corners with 12 Ba. Through its 6 O, Y shares faces with 8 Ba, and corners with 6 Ir. Through its 6 O, Ir shares faces with 8 Ba, and corners with 6 Y.", "The relaxed crystal is itself among the listed phases, one from the Materials Project, and the Materials Project or the COD lists a sample in its space group.", "The Ir ions lie on a symmetry axis and, by a rough count from the net moment, may have their d level partly filled. Uniform strains that split it led to no clearly lower state, but no run started from a Jahn–Teller distortion that alternates from ion to ion. So r²SCAN could have missed a gap that needs such a distortion, or an order of the orbitals or charges.", "By the formula's charges, its Ir has four 5d electrons, and in an octahedron spin–orbit coupling usually leaves such an ion with no moment (J = 0). So the real crystal may well have no moments on Ir, and no order of them. In our tests K₂OsBr₆ and Ba₂YIrO₆ kept their moments even with the coupling, though both are really non-magnetic (Warzanowski et al., doi:10.1103/PhysRevB.108.125120, 2023; and Hammerath et al., arXiv:1707.06027, 2017)."]}, "run_times": {"relaxation_and_ground_state": ["Our DFT code, r²SCAN single point, 15 runs: from 3 s (10 atoms, 6×6×6 k-mesh, light settings) to 81 s (40 atoms, 64 k-points, spin-polarised, light settings) on 4 vCPUs, summing to 4.3 min.", "Our DFT code, r²SCAN single point, 3 runs (spin-polarised): from 8 s (20 atoms, 108 k-points, light settings) to 36 s (40 atoms, 256 k-points) on 16 vCPUs, summing to 60 s.", "Our DFT code, r²SCAN relaxation, 2 runs (10 atoms, 7×7×7 k-mesh, spin-polarised): 10 s (5 steps) and 27 s (6 steps) on 4 vCPUs.", "Our DFT code, r²SCAN relaxation, 2 runs (20 atoms, spin-polarised): 4 s (338 k-points, 4 steps) and 5 s (150 k-points, 8 steps) on one H100 GPU.", "Our DFT code, r²SCAN relaxation (40 atoms, 100 k-points, spin-polarised, 5 steps): 35 s on 16 vCPUs (AMD EPYC).", "Our DFT code, r²SCAN single point with band energies, 2 runs (10 atoms, 1,024 k-points, spin-polarised): 14 s (bands at 12 k-points) and 26 s (bands at 68 k-points) on 4 vCPUs.", "Our DFT code, r²SCAN single point with density of states (10 atoms, 5×5×5 k-mesh, 10×10×10 k-mesh for the density of states, spin-polarised): 35 s on 4 vCPUs (Intel Xeon).", "Our DFT code, r²SCAN+SOC single point with density of states (10 atoms, 5×5×5 k-mesh, 10×10×10 k-mesh for the density of states): 2.6 min on 4 vCPUs (Intel Xeon 6975P-C).", "Together these used 61 vCPU-minutes and 9 s of an H100."]}}